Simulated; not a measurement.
{"formula": "Ta6MoMn5", "space_group": "Cmmm", "property": "Bader charges", "method": {"name": "r²SCAN, with Bader's analysis of the density", "program": "our DFT code", "known_error": "In our tests on over 100 crystals, our DFT code's and VASP's mean charges of an element differed by 0.01 e in the median, and by about 0.3 e at most, in perchlorates, where our DFT code's match a calculation with all the electrons."}, "notes": ["Sites are numbered by element in the order of the structure's list, and are given only where an element's atoms differ by 0.05 e or more.", "A Bader charge is not an oxidation state: in a salt it's usually smaller, and in an alloy it also counts how the atoms share the space.", "Our own script averages the atoms' charges, and gives any maximum of the density on a bond between two like atoms of a non-metal or metalloid to those atoms.", "Electrons between the atoms, as in an electride, count as an atom's unless the density has a maximum there.", "The values leave out spin–orbit coupling."], "structure": {"cell": {"a": 4.349, "b": 13.057, "c": 6.154}, "sites": [["Ta", "4k", 0, 0, 0.2549], ["Ta", "8n", 0, 0.3311, 0.2516], ["Mo", "2b", 0.5, 0, 0], ["Mn", "2c", 0.5, 0, 0.5], ["Mn", "4i", 0, 0.1689, 0], ["Mn", "4j", 0, 0.1673, 0.5]], "relaxed_in": "r²SCAN", "starting_structure": "a calculated one from the Alexandria database"}, "values": {"mean_charges_e": {"Ta": 0.71, "Mo": -0.76, "Mn": -0.7}, "charges_of_unlike_sites_e": {"Mn1": -0.67, "Mn2": -0.67, "Mn3": -0.75}, "mean_basin_volumes_Å3": {"Ta": 14.7, "Mo": 16.9, "Mn": 13.9}}, "ground_state": {"method": "r²SCAN", "program": "our DFT code", "energy_above_hull_meV_per_atom": 36, "magnetic_order": "none"}, "run_times": {"this_property": ["Our DFT code, r²SCAN single point with Bader charges (12 atoms, 480 k-points): 99 s on 4 vCPUs (AMD EPYC)."]}}